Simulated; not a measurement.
{"formula": "Ca2MnVO6", "space_group": "P2_1/m", "property": "surface energy and band edges", "of": {"face": "(0 1 0)", "terminations": ["Ca2O2, with 2 O at 1.55 Å beneath it as cut", "2 O, with MnV at 0.30 Å beneath it as cut"]}, "method": {"name": "r²SCAN+U (U = 1.7 eV on Mn and 1 eV on V) on a slab, with HSE06 for the band edges that are marked so", "program": "dft", "known_error": "Magnets with a gap are untested, and on ten faces of other crystals ionisation energies were on average 0.8 eV too low in r²SCAN and 0.4 eV off in HSE06, and up to 1.7 and 1.1 too low. No slab in those tests had a U."}, "notes": ["The slab was started in the crystal's magnetic order, and no other was tried at the face.", "The band edges are the crystal's own, and leave out the face's states in the gap, which either side may hold.", "The moments are sizes, for each element's outermost atoms, however deep those lie. Each is within a sphere whose radius is about 0.4 of its atom's shortest bond, so a change in that bond at the face changes the value by that alone.", "The cut breaks 20.4 Ca–O (2.33 to 2.61 Å), 3.4 Mn–O (1.90 Å) and 3.4 V–O (1.90 Å) bonds per nm², for the two new faces together.", "The slab's two sides differ, so its energy and stress are their means, and any pair of numbers is in the order of the terminations.", "The slab is bare and stoichiometric. A learned potential (PET-OMat) chose its cut and starting positions, from which r²SCAN+U relaxed it, with its middle held. A reconstruction may have been missed.", "The remaining notes are on the crystal's structure and ground state.", "In our tests on oxides, the gap in r²SCAN with a U missed measured ones by 0.5 eV on average, and was about as often too wide as too narrow.", "r²SCAN+U can choose the wrong magnetic order, or give one to a crystal that really has none."], "caution": "Some of these results are doubtful; see the notes after them.", "values": {"mean_surface_energy_J_per_m2": 1.11, "ionisation_energy_eV": [2.94, 6.37], "electron_affinity_eV": [2.04, 5.47], "ionisation_energy_hse06_eV": [3.67, 7.18], "electron_affinity_hse06_eV": [1.73, 5.24], "filled_surface_states_above_valence_top_eV": 0.26, "mean_tensile_surface_stress_averaged_over_directions_N_per_m": 1.2, "outer_atoms_move_out_from_slab_middle_A": [{"Ca": -0.21, "O": 0.02}, {"O": {"least": -0.04, "greatest": 0.17}}], "moment_within_spheres_of_topmost_atoms_μB": [{"Mn": 3.24}, {"Mn": 3.13}], "their_moment_within_spheres_in_the_crystal_μB": [{"Mn": 3.23}, {"Mn": 3.23}]}, "structure": {"cell": {"a": 5.352, "b": 7.405, "c": 5.499, "beta": 93.03}, "sites": [["Ca", "2e", 0.0052, 0.25, 0.4448], ["Ca", "2e", 0.4903, 0.25, 0.9519], ["Mn", "2a", 0, 0, 0], ["V", "2d", 0.5, 0, 0.5], ["O", "2e", 0.5794, 0.25, 0.5197], ["O", "2e", 0.9226, 0.25, 0.0143], ["O", "4f", 0.2293, 0.0395, 0.6846], ["O", "4f", 0.2985, 0.041, 0.2118]], "relaxed_in": "r²SCAN+U (U = 1.7 eV on Mn and 1 eV on V)", "starting_structure": "a guess, made by putting other elements into a known structure and scaling its cell", "slab": {"atoms": 120, "thickness_A": 22.2, "surface_cell": {"a": 5.35, "b": 11.0, "gamma": 93.0}}}, "ground_state": {"method": "r²SCAN+U", "program": "dft", "energy_above_hull_meV_per_atom": 65, "magnetic_order": "antiferromagnetic"}, "notes_on_the_results": {"notes": ["Shaken and relaxed in DFT, the crystal itself gains a little by distorting, which may have lowered this surface energy by up to 0.09 J/m².", "In HSE06 the crystal and the slab may have their open shells in different states, so its band edges are less sure.", "In the slab's middle, the orbitals that have a U started from the crystal's own filling. Near its faces they went on from a thinner slab's, which had started from that too. The free atoms were slightly shaken. Some or all of the outer Mn ions ended in another filling than the crystal's. The outer ions' other fillings weren't searched, and one may lie lower."]}, "run_times": {"this_property": ["The learned potential PET-OMat, first guess at the structure, which DFT may not use (40 atoms): 9 s on 4 vCPUs (AMD EPYC).", "The learned potential PET-OMat, screening and relaxations of candidate slabs, 4 runs: from 93 s (at most 96 atoms, 1 face) to 11 min (at most 200 atoms, 9 faces) on 16 vCPUs, summing to 19 min.", "r²SCAN+U relaxation in a fixed cell, 10 runs (spin-polarised): from 1.8 min (40 atoms, 15 k-points, cell with vacuum, 7 steps) to 22 min (160 atoms, 4 k-points, cell with vacuum, 21 steps) on 16 vCPUs, summing to 86 min.", "r²SCAN+U single point, 11 runs (spin-polarised): from 34 s (40 atoms, 90 k-points) to 9.2 min (160 atoms, 9 k-points, cell with vacuum) on 16 vCPUs (AMD EPYC), summing to 42 min.", "r²SCAN+U single point, 2 runs (240 atoms, 9 k-points, spin-polarised, cell with vacuum): 11 min each on 32 vCPUs.", "r²SCAN+U single point with band energies, 2 runs (240 atoms, 9 k-points, bands at 14 k-points, spin-polarised, cell with vacuum): 16 to 29 min each on 32 vCPUs.", "r²SCAN+U single point with band energies, 3 runs (spin-polarised): from 14 s (40 atoms, 16 k-points, bands at 1 k-point) to 8.5 min (120 atoms, 18 k-points, bands at 22 k-points, cell with vacuum) on 16 vCPUs (AMD EPYC), summing to 9.0 min.", "HSE06 single point with band energies (40 atoms, 16 k-points, bands at 4 k-points, spin-polarised): 2.2 min on 16 vCPUs (AMD EPYC).", "HSE06 single point (80 atoms, 6 k-points, spin-polarised, cell with vacuum): 73 min on 32 vCPUs (AMD EPYC).", "r²SCAN+U single point, with its SCF unconverged, 2 runs (80 atoms, 24 k-points, spin-polarised, cell with vacuum): 79 to 85 min each on 16 vCPUs (AMD EPYC).", "r²SCAN+U single point, with its SCF unconverged (80 atoms, 24 k-points, spin-polarised, cell with vacuum): 1.9 h on 32 vCPUs (Intel Xeon).", "Together these used 222 vCPU-hours.", "These runs were for 5 cuts of its faces together."]}}